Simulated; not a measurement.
{"formula": "MnRuRhGe", "space_group": "F-43m", "property": "magnetic ground state among collinear orders", "method": {"name": "r²SCAN", "program": "dft", "known_error": "On metals of V to Ni other than oxides and halides in our tests, it told rightly whether a magnet has a net moment or is an antiferromagnet in 82 of 96, made strong magnets' net moments 14% too large on average, and gave moments to 13 of 22 that have no magnetic order. Its competing phases and elements may have used any of our builds. Put on one zero, their energies agreed within 0.13 meV per atom in nine of ten, but about one magnetic run in fifty ended in another state."}, "notes": ["The moments are spins alone, and a site's is that within a sphere whose radius is about 0.4 of its atom's shortest bond.", "Plain r²SCAN's moments in the antiferromagnetic metals that we tested were about right where the measured ones are large, but 1 to 2 μB too high where those are about 2 μB or less. Plain r²SCAN also gives moments, small or large, to many metals that have no magnetic order."], "caution": "Some of these results are doubtful; see the notes after them.", "values": {"magnetic_order": "antiferromagnetic", "kind_of_order_is_decided_in_this_method": true, "net_moment_μB_per_formula_unit": 0.0, "site_moments_μB": {"Mn": [3.72, -3.72], "Ru": [0.28, -0.28, 0.13, -0.13], "Rh": [0.42, -0.42, 0.2, -0.2]}, "list_of_orders": [{"order": "the ground state's order (spins opposed in 1/4 of the Mn–Mn pairs at 4.24 Å and half at 6.00 Å)", "energy_meV_per_magnetic_atom": -6.6}, {"order": "parallel spins", "energy_meV_per_magnetic_atom": 0}, {"order": "spins opposed in half of the Mn–Mn pairs at 4.24 Å and all at 6.00 Å", "energy_meV_per_magnetic_atom": 15.0}, {"order": "spins opposed in 1/3 of the Mn–Mn pairs at 4.24 Å and 1/3 at 6.00 Å", "energy_meV_per_magnetic_atom": 45}]}, "structure": {"cell": {"a": 6.007}, "sites": [["Mn", "4a", 0, 0, 0], ["Ru", "4c", 0.25, 0.25, 0.25], ["Rh", "4d", 0.75, 0.75, 0.75], ["Ge", "4b", 0.5, 0.5, 0.5]], "relaxed_in": "r²SCAN", "starting_structure": "a calculated one from the Alexandria database"}, "ground_state": {"method": "r²SCAN", "program": "dft", "energy_above_hull_meV_per_atom": 13}, "notes_on_the_results": {"notes": ["By their coarse meshes of k-points, the list's energies can be several meV off.", "Spins are opposed in 1/4 of the Mn–Mn pairs at 4.25 Å and in half at 6.01 Å. The spins form (111) layers 3.5 Å apart, two up and two down.", "This is the lowest state found from seven collinear starts. The list's distances and energies, per Mn, are from rougher runs with fewer k-points, on the structure relaxed from parallel spins. With the two compared states relaxed and with the full k-points, this state lies 10.5 meV per Mn below parallel spins. The list leaves out further states, from +61 up.", "In its magnetic order, a distortion strains the crystal by up to 0.3% and shifts atoms by up to 0.04 Å, which is averaged out in the structure that is given."]}}